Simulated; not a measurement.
{"formula": "Na2PbNiF6", "space_group": "C2/m", "property": "refractive index and optical absorption", "method": {"name": "r²SCAN+U by independent particles, moved to HSE06's gap, without excitons, local fields, phonons or spin–orbit coupling", "program": "dft", "known_error": "We have no test on magnets, and in our tests on 54 other crystals with direct gaps over 1.2 eV, it missed the refractive index measured below the gap by 3% on average."}, "notes": ["In a magnet one shift for all transitions is crude, and those within an ion's own shell, which colour many such crystals, are missing. If p, d or f levels of Pb form a band edge, spin–orbit coupling mixes them, which can brighten a weak or forbidden transition, though not one that parity forbids, and can shrink the spread between polarisations.", "Spin–orbit coupling, which is left out, narrows the band gap by an estimated 0.31 eV, and may move the onsets by as much.", "The onsets share the error of HSE06's gap. In our tests on 44 magnetic insulators of 3d metals, HSE06 missed the measured gap, mostly an edge of absorption, by 0.7 eV on average, and was usually too wide.", "The remaining notes are on the crystal's structure and ground state.", "In our tests on five chlorides and bromides, the gap in r²SCAN with a U was up to 1.5 eV too narrow. We have tested no fluoride, whose gap may be several eV too narrow.", "With spin–orbit coupling a gap in r²SCAN+U is usually too narrow, so it needn't be nearer the real one than the gap without.", "r²SCAN+U can choose the wrong magnetic order, or give one to a crystal that really has none."], "structure": {"cell": {"a": 9.857, "b": 5.971, "c": 5.772, "beta": 122.53}, "sites": [["Na", "4i", 0.2483, 0, 0.702], ["Pb", "2a", 0, 0, 0], ["Ni", "2d", 0, 0.5, 0.5], ["F", "4i", 0.2847, 0, 0.1253], ["F", "8j", 0.0861, 0.2651, 0.3672]], "relaxed_in": "r²SCAN+U (U = 2.4 eV on Ni)", "starting_structure": "a calculated one from the Alexandria database"}, "values": {"refractive_index_at_long_wavelengths": 1.58, "electronic_permittivity": 2.48, "refractive_index_at_589_nm": 1.6, "refractive_index_at_589_nm_by_polarisation": {"along b": 1.59, "at 26° from c": 1.6, "at 59° from a": 1.6}, "birefringence_at_long_wavelengths": 0.013, "birefringence_at_589_nm": 0.013, "abbe_number": 39, "onset_of_direct_absorption_at_1_per_μm_eV": 5.65, "onset_above_band_gap_eV": 0.13, "onset_of_direct_absorption_at_10_per_μm_eV": 5.84, "direct_absorption_at_589_nm_per_μm": 0, "efficiency_of_an_ideal_solar_cell_0.5_μm_thick_by_direct_absorption_percent": 0.0}, "ground_state": {"method": "r²SCAN+U", "program": "dft", "energy_above_hull_meV_per_atom": 79, "magnetic_order": "antiferromagnetic"}, "notes_on_the_results": {"notes": ["Every transition is moved up by 0.96 eV, which makes the least direct gap 5.52 eV, as in HSE06. That is also its band gap.", "The transition across r²SCAN+U's least direct gap is forbidden or nearly so: its Kane energy 2|p|²/m is under 0.01 eV. The first transition at that point whose mean Kane energy is 1 eV or more lies 0.81 eV higher.", "Some polarisation reaches 1 per μm at 5.60 eV, and at 5.74 eV all of them do, a spread of 0.14 eV. The first polarisation lies perpendicular to the bc plane and the last along b, 90° apart.", "Up to 13 eV, the mean ε₂, smoothed by 0.1 eV, has peaks of 2.2 at 6.5 eV, 2.6 at 8.3 eV and 2.0 at 9.5 eV."]}, "run_times": {"this_property": ["HSE06 single point with band energies (20 atoms, 24 k-points, bands at 2 k-points, spin-polarised): 67 s on 16 vCPUs (Intel Xeon).", "r²SCAN+U single point with independent-particle optics (20 atoms, 147 k-points, 163 bands, k·p interpolation between the k-points, spin-polarised): 36 s on 16 vCPUs (AMD EPYC).", "r²SCAN+U single point with independent-particle optics (20 atoms, 147 k-points, 1 k-point for the optics, 49 empty bands, spin-polarised): 51 s on 16 vCPUs (Intel Xeon).", "Together these used 41 vCPU-minutes."]}}